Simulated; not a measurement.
{"formula": "Sr2AuN", "space_group": "R-3m", "property": "band gap", "method": {"name": "HSE06, without phonons or spin–orbit coupling, but for the values that name the coupling", "program": "dft", "known_error": "In our tests on 150 semiconductors to which it gave 1 to 4 eV, HSE06 missed the measured gap by 0.3 eV on average, and was up to about 1 eV too narrow in ionic ones."}, "notes": ["The change that spin–orbit coupling makes to the gap is from HSE06 made self-consistent with it.", "In our tests on 16 gaps under 4 eV, HSE06 with the coupling was 0.2 eV narrower than measured on average, and it can be 1 eV narrower in an ionic crystal.", "Coordinates of k are in the reciprocal axes of the conventional cell."], "caution": "The crystal's structure or ground state is in some doubt; see the notes after the results.", "structure": {"cell": {"a": 3.877, "c": 22.318}, "sites": [["Sr", "6c", 0, 0, 0.2273], ["Au", "3a", 0, 0, 0], ["N", "3b", 0, 0, 0.5]], "relaxed_in": "r²SCAN", "starting_structure": "a calculated one from the Alexandria database"}, "values": {"band_gap_eV": 1.18, "gap_type": "direct", "valence_top_at": "zone-boundary point k = (0.5, 0, 0.5)", "conduction_bottom_at": "zone-boundary point k = (0.5, 0, 0.5)", "least_direct_gap_eV": 1.18, "band_gap_with_spin_orbit_eV": 1.07, "least_direct_gap_with_spin_orbit_eV": 1.07}, "ground_state": {"method": "r²SCAN", "program": "dft", "energy_above_hull_meV_per_atom": 8, "band_gap_eV": 0.77, "band_gap_with_spin_orbit_eV": 0.66, "magnetic_order": "none"}, "notes_on_the_results": {"notes": ["The remaining notes are on the crystal's structure and ground state.", "Another structure of this formula, a measured one (COD 1510242) in space group Cmcm, lies 5 meV per atom below the crystal."]}, "run_times": {"this_property": ["HSE06 single point with band energies, 2 runs (4 atoms): 6 s (49 k-points, bands at 1 k-point) and 16 s (196 k-points, bands at 3 k-points) on 16 vCPUs (AMD EPYC).", "HSE06+SOC single point with band energies (4 atoms, 49 k-points, bands at 1 k-point): 19 s on 16 vCPUs (AMD EPYC).", "Together these used 11 vCPU-minutes."]}}